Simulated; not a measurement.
{"formula": "Tl2Cd2(SO4)3", "space_group": "P2_13", "property": "relaxed structure and ground state", "method": {"name": "PBE0", "program": "dft", "in_general": "The crystal is relaxed with density functional theory in a plane-wave PAW code, using PBE0, a hybrid functional with a quarter of exact exchange, with spin. DFT starts from a learned potential's guess (PET-MAD or PET-OMat) where that lies near the starting structure, and from the starting structure too where the guess goes far. A few collinear magnetic orders are tried wherever a moment survives, and the relaxation keeps the starting symmetry unless such an order lowers it. All this is at 0 K, for perfectly ordered crystals, without zero-point energy, spin–orbit coupling, a Hubbard U or long-range dispersion forces. Here r²SCAN relaxes each crystal first and searches its magnetic orders. PBE0 then relaxes it again on a coarser k-mesh, and its energy is corrected to the usual mesh by the change that r²SCAN shows between the two. In HSE06, where we tested it, that leaves an error of about 2 meV per atom in an insulator, and up to 20 in a metal. Where both functionals give a crystal no moments and a gap of over 0.15 eV, and r²SCAN shows that the coarser mesh displaces its structure, that is corrected in the same way.", "caveats": ["Spin–orbit coupling, which is left out, may narrow this gap. In our tests on 202 insulators with thallium, pooled over methods from PBE and r²SCAN to hybrids and G₀W₀, it took 0.15 eV off the gap in the median, and up to 1.0."]}, "structure": {"cell": {"a": 10.514}, "sites": [["Tl", "4a", 0.0529, 0.0529, 0.0529], ["Tl", "4a", 0.8181, 0.8181, 0.8181], ["Cd", "4a", 0.3311, 0.3311, 0.3311], ["Cd", "4a", 0.5891, 0.5891, 0.5891], ["S", "12b", 0.0144, 0.2238, 0.375], ["O", "12b", -0.0084, 0.5922, 0.1752], ["O", "12b", 0.0123, 0.0675, 0.7363], ["O", "12b", 0.0321, 0.8117, 0.2229], ["O", "12b", 0.0884, 0.8541, 0.7553]], "relaxed_in": "PBE0", "starting_structure": "a measured one from the Crystallography Open Database", "before_relaxation": {"space_group": "P2_13", "cell": {"a": 10.421}, "sites": [["Tl", "4a", 0.0518, 0.0518, 0.0518], ["Tl", "4a", 0.8175, 0.8175, 0.8175], ["Cd", "4a", 0.3322, 0.3322, 0.3322], ["Cd", "4a", 0.5896, 0.5896, 0.5896], ["S", "12b", 0.0141, 0.2222, 0.3758], ["O", "12b", 0.0001, 0.5958, 0.1732], ["O", "12b", 0.0121, 0.061, 0.741], ["O", "12b", 0.038, 0.8161, 0.218], ["O", "12b", 0.0981, 0.8553, 0.747]]}}, "values": {"volume_Å3_per_atom": 15.29, "density_g_per_cm3": 5.27, "formation_energy_eV_per_atom": -1.414, "band_gap_eV": 6.78, "least_direct_gap_eV": 6.82, "magnetic_order": "none"}, "measured": ["Measured at 295 K: a = 10.421 Å (Guelylah et al., Acta Crystallographica C, 1996; COD 2005699). The relaxed volume is 2.7% larger. In the measured cell, the relaxed fractional coordinates put every atom within 0.14 Å of its measured place."], "notes_on_the_results": {"notes": ["Relaxed Tl₂Cd₂(SO₄)₃: space group P2_13, 76 atoms in the primitive cell, 15.29 Å³ per atom, 5.27 g/cm³", "Neighbours: Tl1 has 9 O (3 at 2.93, 3 at 3.11 and 3 at 3.36 Å) [6 more O at 3.71 to 3.78 Å]. Tl2 has 12 O at 2.94 to 3.43 Å [3 more O at 3.56 Å]. Cd1 and Cd2 have 6 O at 2.27 to 2.31 Å [CdO₆ octahedron, angles 82 to 100°]. S has 4 O (3 at 1.47 and 1 at 1.48 Å). O1 and O4 have 1 S at 1.47 to 1.48 Å, 1 Cd at 2.27 Å (S–O–Cd 129 to 142°) and 1 Tl at 2.93 to 2.94 Å. O2 has 1 S at 1.47 Å, 1 Cd at 2.30 Å (S–O–Cd 156°) and 3 Tl (1 at 3.23, 1 at 3.36 and 1 at 3.43 Å). O3 has 1 S at 1.47 Å, 1 Cd at 2.31 Å (S–O–Cd 166°) and 2 Tl at 3.11 and 3.33 Å. The shortest Tl–S distance is 3.57 Å.", "Formation energy: −1.414 eV per atom, from hcp Tl (space group P6_3/mmc), hcp Cd (space group P6_3/mmc), orthorhombic S₈ (space group Fddd) and O₂ molecules.", "Magnetism: no moments.", "r²SCAN had relaxed the crystal to 14.84 Å³ per atom.", "Band gap (PBE0): 6.78 eV, indirect, from a point near k = (0.22, 0.06, 0.06) to R. The least direct gap is 6.82 eV, at R. Spin–orbit coupling, which is left out, may narrow this gap. In our tests on 202 insulators with thallium, pooled over methods from PBE and r²SCAN to hybrids and G₀W₀, it took 0.15 eV off the gap in the median, and up to 1.0. On this structure r²SCAN's gap is 4.96 eV, and its least direct gap is 5.00 eV. Here k is in the reciprocal axes of the conventional cell."]}, "run_times": {"this_calculation": ["The learned potential PET-MAD, first guess at the structure, which DFT may not use (76 atoms): 19 s on 4 vCPUs (AMD EPYC).", "r²SCAN single point (76 atoms, 3×3×3 k-mesh, spin-polarised): 8 s on one H100 GPU.", "r²SCAN single point (76 atoms, 32 k-points): 21 s on 16 vCPUs (AMD EPYC).", "r²SCAN single point (76 atoms, 4 k-points): 35 s on 4 vCPUs (Intel Xeon).", "r²SCAN relaxation (76 atoms, 3×3×3 k-mesh, 9 steps): 27 min on 4 vCPUs (Intel Xeon Platinum 8488C).", "r²SCAN relaxation (76 atoms, 32 k-points, 2 steps): 6 s on one H100 GPU.", "PBE0 relaxation (76 atoms, 4 k-points, 11 steps): 14 min on 32 vCPUs (AMD EPYC).", "r²SCAN single point with band energies, 3 runs (76 atoms, 3×3×3 k-mesh): from 92 s (bands at 7 k-points) to 2.4 min (bands at 19 k-points) on 16 vCPUs (AMD EPYC), summing to 5.9 min.", "PBE0 single point with band energies (76 atoms, 4 k-points, bands at 3 k-points): 3.9 min on 32 vCPUs (AMD EPYC).", "Together these used 13 vCPU-hours and 14 s of an H100."]}}